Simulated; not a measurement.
{"formula": "Rh3Ir2Pt", "space_group": "P4/mmm", "property": "electric field gradients and quadrupole couplings", "method": {"name": "r²SCAN", "program": "our DFT code", "known_error": "In our tests on 74 crystals, 83 quadrupole couplings of various elements lay typically 10% from the measured ones, and within 25% four times in five, though small ones can be far off."}, "notes": ["The gradients are for atoms at rest. Vzz is the tensor's principal value of largest size. A coupling is the size of eQVzz/h, for the isotope's tabulated quadrupole moment Q (Stone, IAEA, INDC(NDS)-0833, 2021). A site's number counts its element's sites in the structure's order. The gradients are calculated with harder PAW data than usual, which can change the gradients at elements other than Ir by about a tenth.", "Spin–orbit coupling is left out, which can move the gradients at and beside Ir and Pt. In our tests it moved some heavy elements' by next to nothing, and Bi's in Bi₂Se₃ by over half.", "The gradient at Pt is what is left of large parts that cancel. In our repeats of gradients over 0.3 × 10²¹ V/m² that passed our other checks, our DFT code's and VASP's sizes differed by over a quarter at 3 of 36 sites of Pd and 12 of 55 of Pt.", "The gradient at Ir is less sure than the known error says. In our repeats of gradients over 0.3 × 10²¹ V/m² that passed our other checks, our DFT code's and VASP's sizes differed by over a quarter at 17 of 48 sites of Ni and 12 of 44 of Ir, against 4% of all others."], "caution": "Some of these results are doubtful; see the notes after them.", "structure": {"cell": {"a": 2.709, "c": 11.555}, "sites": [["Rh", "1a", 0, 0, 0], ["Rh", "2g", 0, 0, 0.3265], ["Ir", "2h", 0.5, 0.5, 0.1665], ["Pt", "1d", 0.5, 0.5, 0.5]], "relaxed_in": "r²SCAN", "starting_structure": "a calculated one from the Alexandria database"}, "values": {"sites": {"Rh1": {"Vzz_1e21_V_per_m2": -0.84, "asymmetry": 0.0}, "Rh2": {"Vzz_1e21_V_per_m2": null}}}, "ground_state": {"method": "r²SCAN", "program": "our DFT code", "energy_above_hull_meV_per_atom": 8, "magnetic_order": "none"}, "notes_on_the_results": {"notes": ["In 10²¹ V/m², Vzz comes out as −0.34 (asymmetry 0.00) at Rh2. That isn't given as a value, since it changes much with the k-points.", "At Ir, a coarser mesh of k-points changes the gradient by 13%.", "By Löwdin's projections, Ir's d orbitals hold 7.82 electrons, and dxy + dx²−y² − (dxz + dyz)/2 − dz² is −0.03, with z along the axis of Vzz. These counts move charge from anions to cations, so they compare only between sites with like neighbours, and to about 0.03 electron. A positive imbalance makes Vzz more positive, but uneven p orbitals, which aren't counted, often outweigh it.", "At Rh1 and Pt, a coarser mesh of k-points may change the gradient by up to a quarter, or by 0.04 × 10²¹ V/m² where it is small."]}, "run_times": {"this_property": ["Our DFT code, r²SCAN single point with electric field gradients (6 atoms, 4,410 k-points, 800 eV cutoff): 27 s on 16 vCPUs (AMD EPYC).", "Our DFT code, r²SCAN single point with electric field gradients (6 atoms, 2,166 k-points, 800 eV cutoff): 53 s on 4 vCPUs (AMD EPYC).", "Our DFT code, r²SCAN single point (6 atoms, 972 k-points): 15 s on 4 vCPUs (AMD EPYC).", "Together these used 12 vCPU-minutes."]}}